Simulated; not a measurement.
{"formula": "YPd4Ga2", "space_group": "P4_2/mnm", "property": "electric field gradients and quadrupole couplings", "method": {"name": "r²SCAN", "program": "our DFT code", "known_error": "In our tests on 74 crystals, 83 quadrupole couplings of various elements lay typically 10% from the measured ones, and within 25% four times in five, though small ones can be far off."}, "notes": ["The gradients are for atoms at rest. Vzz is the tensor's principal value of largest size. A coupling is the size of eQVzz/h, for the isotope's tabulated quadrupole moment Q (Stone, IAEA, INDC(NDS)-0833, 2021).", "The gradient at Pd is what is left of large parts that cancel. In our repeats of gradients over 0.3 × 10²¹ V/m² that passed our other checks, our DFT code's and VASP's sizes differed by over a quarter at 3 of 36 sites of Pd and 12 of 55 of Pt."], "caution": "Some of these results are doubtful; see the notes after them.", "values": {"sites": {"Y": {"Vzz_1e21_V_per_m2": 3.48, "asymmetry": 0.04}, "Pd": {"Vzz_1e21_V_per_m2": -4.31, "asymmetry": 0.14, "isotope": "105Pd", "quadrupole_coupling_size_MHz": 68.9, "highest_NQR_line_MHz": 20.6}, "Ga": {"Vzz_1e21_V_per_m2": 4.69, "asymmetry": 0.37, "Vzz_axis": "at right angles to c", "isotope": "69Ga", "quadrupole_coupling_size_MHz": 19.4, "highest_NQR_line_MHz": 9.91}}}, "structure": {"cell": {"a": 7.81, "c": 3.898}, "sites": [["Y", "2a", 0, 0, 0], ["Pd", "8i", 0.1708, 0.5783, 0], ["Ga", "4f", 0.2771, 0.2771, 0]], "relaxed_in": "r²SCAN", "starting_structure": "a calculated one from the Alexandria database"}, "ground_state": {"method": "r²SCAN", "program": "our DFT code", "energy_above_hull_meV_per_atom": 54, "magnetic_order": "none"}, "notes_on_the_results": {"notes": ["By Löwdin's projections, Ga's p orbital along the axis of Vzz holds 0.77 electrons, and the two across it 0.78 each on average. These counts move charge from anions to cations, so they compare only between sites with like neighbours, and to about 0.03 electron. In our tests an imbalance of under 0.2 electron followed the gradient poorly.", "At Y and Pd, a coarser mesh of k-points may change the gradient by up to a quarter, or by 0.04 × 10²¹ V/m² where it is small."]}, "run_times": {"this_property": ["Our DFT code, r²SCAN single point with electric field gradients (14 atoms, 784 k-points): 20 s on 16 vCPUs (Intel Xeon).", "Our DFT code, r²SCAN single point with electric field gradients (14 atoms, 400 k-points): 32 s on 4 vCPUs (Intel Xeon).", "Our DFT code, r²SCAN single point (14 atoms, 400 k-points): 48 s on 4 vCPUs (Intel Xeon).", "Together these used 11 vCPU-minutes."]}}